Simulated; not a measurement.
{"formula": "Y2Ni2Al3", "space_group": "C2/m", "property": "magnetic ground state among collinear orders", "method": {"name": "r²SCAN", "program": "dft", "known_error": "On metals of V to Ni other than oxides and halides in our tests, it told rightly whether a magnet has a net moment or is an antiferromagnet in 82 of 96, made strong magnets' net moments 14% too large on average, and gave moments to 13 of 22 that have no magnetic order. Its competing phases and elements may have used any of our builds. Put on one zero, their energies agreed within 0.13 meV per atom in nine of ten, but about one magnetic run in fifty ended in another state."}, "notes": ["The moments are spins alone, and a site's is that within a sphere whose radius is about 0.4 of its atom's shortest bond.", "The polarisation is averaged over about 0.1 eV."], "caution": "Some of these results are doubtful; see the notes after them.", "values": {"magnetic_order": "ferromagnetic", "kind_of_order_is_decided_in_this_method": false, "net_moment_μB_per_formula_unit": 0.68, "magnetisation_T": 0.063, "site_moments_μB": {"Y": 0.07, "Ni": 0.09}, "spin_polarisation_at_fermi_level_percent": 9, "list_of_orders": [{"order": "parallel spins", "energy_meV_per_magnetic_atom": -0.8}, {"order": "no moments", "energy_meV_per_magnetic_atom": 0}]}, "structure": {"cell": {"a": 10.239, "b": 4.027, "c": 6.876, "beta": 117.53}, "sites": [["Y", "4i", 0.3605, 0, 0.2228], ["Ni", "4i", 0.3672, 0, 0.7933], ["Al", "2a", 0, 0, 0], ["Al", "4i", 0.1461, 0, 0.4388]], "relaxed_in": "r²SCAN", "starting_structure": "a calculated one from the Alexandria database"}, "ground_state": {"method": "r²SCAN", "program": "dft", "energy_above_hull_meV_per_atom": 34}, "notes_on_the_results": {"notes": ["By their coarse meshes of k-points, the list's energies can be several meV off.", "The magnetic order is undecided, since the lowest states are too close to rank with confidence. One of them has no moments, and the values are for another. DFT often gives a metal weak moments that the real one lacks, so this one's may not be real.", "No state is clearly lower than this one, of those found from eight collinear starts. The list's distances and energies, per Y or Ni atom, are from rougher runs with fewer k-points, on the structure relaxed from parallel spins. With the two compared states relaxed and with the full k-points, the best other state lies 1.3 meV per Y or Ni atom higher. One rougher run, whose opposed spins are slight within the atomic spheres, ended 0.8 meV per Y or Ni atom below parallel spins, and isn't counted among the other states."]}}